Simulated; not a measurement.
{"formula": "Mg2Ag6Zn", "space_group": "P4_2/mnm", "property": "plasma frequency and Fermi velocity", "method": {"name": "r²SCAN", "program": "The DFT code and BoltzTraP2 26.3.1", "known_error": "In our tests on 28 metals, its plasma frequencies missed the measured ones by 13% in the median and were mostly too high, most of all in the magnets Fe and FeSn, at 1.7 and 2.6 times the measured."}, "notes": ["BoltzTraP2 interpolated the bands from 3064 irreducible k-points. The sums over the Fermi surface are at 300 K, without spin–orbit coupling. The plasma frequency is Drude's, unscreened. All electrons are taken to have one mean free path λ, which isn't calculated. Correlations that make electrons heavier are left out."], "values": {"plasma_frequency_eV": 6.3, "rms_fermi_velocity_1e5_m_per_s": 10.5, "resistivity_times_mean_free_path_1e-16_ohm_m2": 14.0, "lowest_plasma_frequency_eV": 5.99, "highest_plasma_frequency_eV": 6.88, "resistivity_times_mean_free_path_along_best_axis_1e-16_ohm_m2": 11.6, "resistivity_times_mean_free_path_along_worst_axis_1e-16_ohm_m2": 15.6}, "structure": {"cell": {"a": 8.62, "c": 4.127}, "sites": [["Mg", "4f", 0.3179, 0.3179, 0], ["Ag", "4g", 0.3528, 0.6472, 0], ["Ag", "8i", 0.0115, 0.6695, 0], ["Zn", "2a", 0, 0, 0]], "relaxed_in": "r²SCAN", "starting_structure": "a calculated one from the Alexandria database"}, "ground_state": {"method": "r²SCAN", "program": "dft", "energy_above_hull_meV_per_atom": 5, "magnetic_order": "none"}, "notes_on_the_results": {"notes": ["The plasma frequency is 5.99 eV in the ab plane and 6.88 along c, with a root mean square of 6.30. On their own k-mesh, these sums have 0.23 states per eV and atom at the Fermi level.", "The resistivity times λ is 15.6 × 10⁻¹⁶ Ω m² in the ab plane and 11.6 along c, with a harmonic mean of 14.0."]}, "run_times": {"this_property": ["r²SCAN single point with band energies, 18 runs (18 atoms, 160 k-points): from 10 s (bands at 40 k-points) to 75 s (bands at 511 k-points) on 16 vCPUs, summing to 12 min.", "BoltzTraP2, band interpolation and Boltzmann transport, 6 runs (18 atoms): from 10 s (8 bands, 40 irreducible k-points) to 79 s (9 bands, 3,064 irreducible k-points) on 4 vCPUs (Intel Xeon), summing to 2.6 min.", "Together these used 3.3 vCPU-hours."]}}